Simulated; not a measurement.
{"formula": "Gd2Ir2Cu", "space_group": "Immm", "property": "Mössbauer parameters", "of": {"nucleus": "193Ir"}, "method": {"name": "r²SCAN", "program": "dft", "known_error": "These runs use the DFT code's usual PAW data, as the ground state did."}, "notes": ["The hyperfine field rests on the calculated magnetic order, leaves out its orbital and dipolar parts, which can be as large, and isn't given as a value. It has hardly been tested at this nucleus, and may be several times off.", "Spin–orbit coupling is left out, which can move the gradients at and beside Gd and Ir. In our tests it moved some heavy elements' by next to nothing, and Bi's in Bi₂Se₃ by over half.", "The gradients are those of the magnetic state, whose order, uneven filling of the orbitals or slight distortion can give a site a gradient or an asymmetry that the structure's symmetry forbids.", "Where the asymmetry is near 1, the signs and Vzz's axis say little.", "The remaining notes are on the crystal's structure and ground state.", "r²SCAN can choose the wrong magnetic order in a metal."], "values": {"sites": {"Ir": {"isomer_shift_mm_per_s": 1.74, "quadrupole_splitting_mm_per_s": -5.9, "Vzz_1e21_V_per_m2": -34.3, "asymmetry": 0.85, "Vzz_axis": "along b (towards a neighbouring Ir)", "contact_hyperfine_field_T": null}}}, "structure": {"cell": {"a": 4.199, "b": 5.697, "c": 8.258}, "sites": [["Gd", "4i", 0, 0, 0.2969], ["Ir", "4g", 0, 0.2654, 0], ["Cu", "2b", 0, 0.5, 0.5]], "relaxed_in": "r²SCAN", "starting_structure": "a guess, made by putting other elements into another crystal's structure, and relaxing or resizing it with learned potentials"}, "ground_state": {"method": "r²SCAN", "program": "dft", "energy_above_hull_meV_per_atom": 0, "magnetic_order": "ferromagnetic"}, "notes_on_the_results": {"notes": ["The parameters are for atoms at rest. Velocities are for the γ ray of 73 keV. The splitting has the sign of eQVzz, for the ground level's tabulated quadrupole moment Q of +751 mb (Stone, IAEA, INDC(NDS)-0833, 2021).", "At Ir the calculation gives a contact hyperfine field of −43.7 T, counted as positive along the crystal's net spin moment.", "By Löwdin's projections in the DFT code, Ir's d orbitals hold 8.17 electrons, and dxy + dx²−y² − (dxz + dyz)/2 − dz² is +0.15, with z along the axis of Vzz. These counts move charge from anions to cations, so they compare only between sites with like neighbours, and to about 0.03 electron. A positive imbalance makes Vzz more positive, but uneven p orbitals, which aren't counted, often outweigh it.", "The isomer shift is against Ir metal, from the density at the nucleus by a straight line that is fitted to the measured shifts of 7 sites. So few sites make the known error itself unsure, and five of them are complex ions, which we calculated in salts of our own choice."]}, "run_times": {"this_property": ["r²SCAN single point with electric field gradients (5 atoms, 4,000 k-points, spin-polarised): 2.3 min on 16 vCPUs (Intel Xeon).", "r²SCAN single point with electric field gradients on a coarser k-mesh as a check (5 atoms, 1,944 k-points, spin-polarised): 1.9 min on 4 vCPUs (Intel Xeon).", "r²SCAN single point (5 atoms, 1,152 k-points, spin-polarised): 99 s on 4 vCPUs (AMD EPYC).", "Together these used 52 vCPU-minutes."]}}